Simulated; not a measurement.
{"title": "B₂H₆(g) → BH₃* + BH₃(g), at two bonded surface atoms (bare Si and bare Si) on otherwise H-covered Si(110)", "sort": "dissociative adsorption", "process": "epitaxy on Si from the vapour, or its doping, pretreatment or contamination", "equation": "B₂H₆(g) → BH₃* + BH₃(g)", "surface": "H-covered Si(110): unreconstructed. Each dangling bond bears H, except at the reacting site. The site is two bonded surface atoms (Si and Si), which are bare. What it costs to uncover a site isn't counted. In the equation, * marks a group on the surface.", "molecules": ["diborane"], "series": [{"series": "dissociative adsorption, as the reaction changes (crystal: Si; face: (110); cover of the other sites: H; at two bonded surface atoms (bare Si and bare Si))", "what_changes": "the reaction", "here": "B₂H₆(g) → BH₃* + BH₃(g)"}, {"series": "dissociative adsorption, as the face changes (reaction: B₂H₆(g) → BH₃* + BH₃(g); crystal: Si; cover of the other sites: H)", "what_changes": "the face", "here": "(110), at two bonded surface atoms (bare Si and bare Si)"}, {"series": "dissociative adsorption, as the crystal changes (reaction: B₂H₆(g) → BH₃* + BH₃(g); face: (110); cover of the other sites: H; site: two bonded surface atoms)", "what_changes": "the crystal", "here": "Si, at two bonded surface atoms (bare Si and bare Si)"}, {"series": "dissociative adsorption, as the site's atoms change (reaction: B₂H₆(g) → BH₃* + BH₃(g); crystal: Si; face: (110); cover of the other sites: H; site: two bonded surface atoms)", "what_changes": "the site's atoms", "here": "at two bonded surface atoms (bare Si and bare Si)"}], "method": {"slab": "The slab has 5 atomic layers, and was built at the bulk's r²SCAN+rVV10 lattice constants. Its lowest layer is held, as is the underside's ending of H. The top's reconstruction and cover were chosen, and weren't tested against others. For this record DFT relaxed all but the 24 held atoms of the slab's 82 (Si₆₀H₂₂), in a periodic cell of 11.53 by 10.87 Å at 90° (1.25 nm²) that is 25 Å high.", "dft": "Plane-wave PAW DFT in our DFT code, with a cutoff of 510 eV (around which the plane waves fade out), a 2×2 mesh of k-points shifted from Γ by 0.5 and 0.5 of a step, Gaussian smearing of 0.02 eV and a dipole correction. Each gas is one molecule in a box, at the same cutoff. Structures were converged on r²SCAN+rVV10's own forces, to 0.03 eV/Å unless a doubt says otherwise, by our optimiser, in which a learned potential only chooses the next point. Each energy is then a single point with a search for lower electronic states, magnetic ones included. The values in HSE06-D3(BJ), rev-vdW-DF2 and RPBE are such single points on r²SCAN+rVV10's structures, and not those methods' own minima or saddles. RPBE has no dispersion term, so can put a state that dispersion binds, as it does a large adsorbed molecule, far too high.", "search": "Paths were searched with the potential PET-MAD (PET-MAD-S 1.6, learned from r²SCAN without spin), with D3(BJ) added. From 2 choices of reacting atoms it relaxed 124 poses with the bonds half made, tried to climb from 23 of them to saddles, and drove the bonds from 10 other starts, and found 21 paths, repeats included. 3 of the lowest paths were then tried in DFT. The record gives one that runs downhill from the gas if there is one, and otherwise the lowest, preferring those without side reactions. Each saddle has a negative curvature in DFT, and was followed down on both sides. A lower path, or another reaction altogether, may exist. Any barrier between the gas and the path's start wasn't searched for in DFT.", "clusters": "A value “on a cluster” is the slab's in HSE06-D3(BJ), plus the named method's less HSE06-D3(BJ)'s on H18B2Si6, which is cut from each structure around the reacting atoms, with H on its 10 cut bonds. A gas is its own cluster. Those runs are our DFT code's, all-electron and scalar-relativistic, with the functionals in x2c-TZVPPall with added diffuse functions, and with no counterpoise correction. CCSD(T) is on restricted Hartree–Fock orbitals, with a frozen core and frozen natural orbitals, in x2c-TZVPPall, and MP2 adds the step to x2c-QZVPPall with diffuse functions, without extrapolating. Whatever the cluster leaves out, such as most of a molecule's binding by dispersion, stays the hybrid's. As a test of the cut, the change from r²SCAN+rVV10 to HSE06-D3(BJ) in the reaction energy differs by 0.04 eV between cluster and slab, or 20% of that value.", "zero_point_terms": "They are harmonic, from the vibrations of 13 atoms at and around the reacting bonds, with all the others held. Each is for r²SCAN+rVV10's own states, and needn't suit a method whose value is between others.", "warnings": "The optimiser's points go through the program's interface for dynamics, which can warn of a trajectory's energy whenever the search jumps to an unrelated structure. A real change of electronic state at a given structure shows against its single point, and is then listed as a doubt."}, "known_errors": ["This sort of step missed our check against measurements. Against 3 measured activation energies of hydrides' and HCl's sticking on Si(001) and Ge(001), with zero-point terms added and the lowest of our mechanisms for each, r²SCAN+rVV10 was off by 0.33 eV on average (98% of their mean size), and too low in each. On the same structures the error was 0.26 eV (77%) in HSE06-D3(BJ), 0.21 eV (62%) in rev-vdW-DF2, 0.19 eV (57%) in RPBE. An apparent activation energy of sticking is only a rough measure of the saddle's energy from the gas.", "In 94 random steps of this kind, a second search with two to four times the tries found a path more than 0.1 eV lower, or one with no barrier, in 6, where barriers averaged 1.0 eV. Six slower ones hadn't ended, and neither search can find a mechanism that wasn't among its routes.", "On our structures, mostly of non-metals, VASP's single points repeated 133 of r²SCAN+rVV10's barriers to 0.008 eV on average (1% of their mean size), and 159 reaction energies to 0.012 eV (1%). A finer k-mesh moved such values by under 0.01 eV on average (under 1%), and by 0.17 eV at most.", "Energies are electronic ones, extrapolated to no smearing, with no zero-point, thermal or entropy terms and no spin–orbit coupling. They hold for this slab and coverage, and the slab's size wasn't varied for this case."], "reacting_bonds": {"site_and_mechanism": "one BH₃ stays on a surface Si atom", "bonds_to_form": ["B83–Si5"], "bonds_to_break": ["B83–B84", "B83–H85", "B84–H86"], "bonds_free_to_break_or_stay": ["B83–H88"]}, "outcome": "One saddle was found on the path. After that the atoms had to be dragged into the product's bonding, and fell out of it when they were let go, so the path's end is no minimum. The path's end lies 0.21 eV above the saddle, so the whole step needs more than its barrier. The path's largest rise is from intermediate 1 to the products apart.", "values": [{"quantity": "barrier, for a part of the step", "definition": "The energy of the saddle less that of the path's start.", "eV": {"r²SCAN+rVV10": 0.23, "CCSD(T) on a cluster": 0.42, "HSE06-D3(BJ)": 0.3, "rev-vdW-DF2": 0.31, "RPBE": 0.29, "ωB97M-V on a cluster": 0.45}, "agreement": "The slab's 3 methods with dispersion span 0.08 eV, or 35% of r²SCAN+rVV10's value.", "zero_point_term_to_add_eV": {"r²SCAN+rVV10": -0.06}}, {"quantity": "saddle's energy from the gas, for a part of the step", "definition": "The energy of the saddle less that of the reactants apart. It's negative where the saddle lies below the gas's level.", "eV": {"r²SCAN+rVV10": -0.11, "CCSD(T) on a cluster": 0.14, "HSE06-D3(BJ)": -0.12, "rev-vdW-DF2": -0.02, "RPBE": 0.46, "ωB97M-V on a cluster": 0.1}, "agreement": "The slab's 3 methods with dispersion agree on the sign, and span 0.10 eV, or 91% of r²SCAN+rVV10's value. RPBE, without dispersion, has the opposite sign to r²SCAN+rVV10. CCSD(T) on a cluster has the opposite sign to r²SCAN+rVV10. ωB97M-V on a cluster has the opposite sign to r²SCAN+rVV10.", "zero_point_term_to_add_eV": {"r²SCAN+rVV10": -0.03}}, {"quantity": "largest rise", "definition": "Each method's own largest rise from one state to a later one, between the reactants and the products, among the states that it calculated. In r²SCAN+rVV10 it's from intermediate 1 to the products apart.", "eV": {"r²SCAN+rVV10": 0.59, "CCSD(T) on a cluster": 0.45, "HSE06-D3(BJ)": 0.68, "rev-vdW-DF2": 0.66, "RPBE": 0.56, "ωB97M-V on a cluster": 0.53}, "agreement": "The slab's 3 methods with dispersion span 0.09 eV, or 15% of r²SCAN+rVV10's value.", "zero_point_term_to_add_eV": {"r²SCAN+rVV10": -0.14}}, {"quantity": "adsorption energy", "definition": "The energy of the path's start less that of the reactants apart. It's negative where the gas binds, before it reacts. Only places near the reacting sites were searched.", "eV": {"r²SCAN+rVV10": -0.34, "CCSD(T) on a cluster": -0.28, "HSE06-D3(BJ)": -0.42, "rev-vdW-DF2": -0.33, "RPBE": 0.17, "ωB97M-V on a cluster": -0.36}, "agreement": "The slab's 3 methods with dispersion agree on the sign, and span 0.09 eV, or 26% of r²SCAN+rVV10's value. RPBE, without dispersion, has the opposite sign to r²SCAN+rVV10.", "zero_point_term_to_add_eV": {"r²SCAN+rVV10": 0.03}}, {"quantity": "reaction energy", "definition": "The energy of the products apart less that of the reactants apart. It's negative where the step releases energy. The surface after was relaxed from this path's end, and may not be in its lowest form.", "eV": {"r²SCAN+rVV10": 0.2, "CCSD(T) on a cluster": 0.18, "HSE06-D3(BJ)": 0.26, "rev-vdW-DF2": 0.33, "RPBE": 0.56, "ωB97M-V on a cluster": 0.18}, "agreement": "The slab's 3 methods with dispersion agree on the sign, and span 0.13 eV, or 65% of r²SCAN+rVV10's value. RPBE, without dispersion, has the same sign as r²SCAN+rVV10.", "zero_point_term_to_add_eV": {"r²SCAN+rVV10": -0.18}}], "notes": ["Where two minima follow each other on the path, the saddle between them wasn't located. They can differ in conformation or in bonding.", "No rate is given, since the barrier or the vibrations that were calculated don't support one.", "HSE06-D3(BJ)'s values, and those on a cluster that build on them, are less sure, since the program warned of the path's start and the saddle (dispersion reference change)."], "states": {"about": "All of these are r²SCAN+rVV10's, unless a key names another method. An atom's number is its place in the cell, and a bonded neighbour is any atom within about 1.3 times the sum of the covalent radii, which at a saddle can be a mere contact. Energies count from the surface before the step, with any arriving gas far away. An imaginary wavenumber is from DFT's curvature along a direction that the optimiser's model gave, so its size is a lower limit. Stiff vibrations are the harmonic ones above 1300 cm⁻¹, of the atoms around the reacting bonds alone. Bader's charges are left out where their basins were doubtful, and on a slab with covalent bonds between like atoms, where their signs can mislead. Löwdin's are on another scale, and are too positive by the electrons that their orbitals miss, as their mean shows. A slab's gap and edges are those of the whole thin slab at its k-points, surface states and underside included, so they aren't the material's own. Those points omit Γ, so they can overstate even the slab's gap, and serve only to compare states. Where a molecule has no bound empty level, its LUMO is a state of its box. The dipole is the whole cell's, and is positive where its positive end is on top.", "in_order": [{"state": "the surface before the step", "is": "a minimum", "stiff_vibrations_per_cm": [2160], "bonded_neighbours_Å": {"Si5": "Si2 2.28, Si17 2.32, Si3 2.34"}, "loewdin_charges_e": {"Si5": 0.22, "mean of all atoms": 0.04}, "gap_eV": {"r²SCAN+rVV10": 1.0, "HSE06-D3(BJ)": 1.41}, "band_edges_from_the_vacuum_eV": {"r²SCAN+rVV10": {"highest_filled": -5.14, "lowest_empty": -4.15}, "HSE06-D3(BJ)": {"highest_filled": -5.35, "lowest_empty": -3.94}}, "dipole_e_Å": -0.07}, {"state": "the arriving gas", "is": "a molecule of B₂H₆", "lengths_Å": {"B83–B84": 1.75, "B83–H85": 1.31, "B84–H86": 1.31, "B83–H88": 1.19}, "stiff_vibrations_per_cm": [1711, 1884, 2027, 2189, 2600, 2614, 2691, 2706], "bonded_neighbours_Å": {"B83": "H87 1.19, H88 1.19, H86 1.31, H85 1.31, B84 1.75", "B84": "H90 1.19, H89 1.19, H85 1.31, H86 1.31, B83 1.75", "H85": "B84 1.31, B83 1.31", "H86": "B83 1.31, B84 1.31"}, "loewdin_charges_e": {"B83": -0.15, "B84": -0.15, "H85": 0.21, "H86": 0.21, "mean of all atoms": 0.05}, "homo_lumo_gap_eV": {"r²SCAN+rVV10": 6.54, "HSE06-D3(BJ)": 7.48}}, {"state": "the path's start", "is": "a minimum", "energy_eV": -0.34, "lengths_Å": {"B83–Si5": 2.77, "B83–B84": 1.74, "B83–H85": 1.32, "B84–H86": 1.33, "B83–H88": 1.23}, "bonded_neighbours_Å": {"Si5": "Si2 2.31, Si17 2.34, Si3 2.35", "B83": "H87 1.18, H88 1.23, H86 1.30, H85 1.32, B84 1.74", "B84": "H90 1.19, H89 1.19, H85 1.32, H86 1.33, B83 1.74", "H85": "B83 1.32, B84 1.32", "H86": "B83 1.30, B84 1.33"}, "loewdin_charges_e": {"Si5": 0.28, "B83": -0.13, "B84": -0.15, "H85": 0.23, "H86": 0.23, "mean of all atoms": 0.04}, "gap_eV": {"r²SCAN+rVV10": 1.37, "HSE06-D3(BJ)": 1.8}, "dipole_e_Å": 0.16}, {"state": "the saddle", "is": "a saddle", "energy_eV": -0.11, "lengths_Å": {"B83–Si5": 2.31, "B83–B84": 1.85, "B83–H85": 1.66, "B84–H86": 1.33, "B83–H88": 1.3}, "angles_deg": {"B84–B83–Si5": 123, "H85–B83–Si5": 126, "H88–B83–Si5": 46}, "imaginary_wavenumber_per_cm": 307, "bonded_neighbours_Å": {"Si5": "H88 1.69, B83 2.31, Si2 2.31, Si17 2.33, Si3 2.35", "B83": "H87 1.18, H86 1.29, H88 1.30, B84 1.85, Si5 2.31, Si2 2.47", "B84": "H90 1.19, H89 1.19, H85 1.23, H86 1.33, B83 1.85", "H85": "B84 1.23", "H86": "B83 1.29, B84 1.33"}, "loewdin_charges_e": {"Si5": 0.31, "B83": -0.17, "B84": -0.34, "H85": 0.16, "H86": 0.22, "mean of all atoms": 0.04}, "gap_eV": {"r²SCAN+rVV10": 1.78, "HSE06-D3(BJ)": 2.19}, "dipole_e_Å": -0.21, "other_bonds_since_the_reactants": "Si2–B83 and Si5–H88 formed"}, {"state": "intermediate 1", "is": "a minimum", "energy_eV": -0.39, "lengths_Å": {"B83–Si5": 2.27, "B83–B84": 2.13, "B83–H85": 2.47, "B84–H86": 1.39, "B83–H88": 1.41}, "bonded_neighbours_Å": {"Si5": "H88 1.64, B83 2.27, Si2 2.31, Si17 2.33, Si3 2.34", "B83": "H87 1.19, H86 1.25, H88 1.41, Si2 2.06, Si5 2.27, B84 2.13", "B84": "H89 1.20, H85 1.20, H90 1.21, H86 1.39, B83 2.13", "H85": "B84 1.20", "H86": "B83 1.25, B84 1.39"}, "loewdin_charges_e": {"Si5": 0.28, "B83": -0.32, "B84": -0.35, "H85": 0.04, "H86": 0.17, "mean of all atoms": 0.04}, "gap_eV": {"r²SCAN+rVV10": 1.93, "HSE06-D3(BJ)": 2.36}, "dipole_e_Å": -0.55, "other_bonds_since_the_reactants": "Si2–B83 and Si5–H88 formed"}, {"state": "the path's end", "is": "no minimum, but the point to which the atoms were dragged", "energy_eV": 0.1, "lengths_Å": {"B83–Si5": 2.27, "B83–B84": 3.68, "B83–H85": 3.76, "B84–H86": 2.87, "B83–H88": 1.43}, "other_bonds_since_the_reactants": "Si2–B83 and Si5–H88 formed"}, {"state": "the surface after the step", "is": "a minimum", "lengths_Å": {"B83–Si5": 2.26, "B83–H88": 1.44}, "stiff_vibrations_per_cm": [1686, 2172, 2546, 2648], "bonded_neighbours_Å": {"Si5": "H88 1.62, B83 2.26, Si2 2.32, Si17 2.33, Si3 2.34", "B83": "H86 1.19, H87 1.20, H88 1.44, Si2 2.05, Si5 2.26", "H86": "B83 1.19"}, "loewdin_charges_e": {"Si5": 0.28, "B83": -0.45, "H86": 0.08, "mean of all atoms": 0.04}, "gap_eV": {"r²SCAN+rVV10": 1.91, "HSE06-D3(BJ)": 2.34}, "band_edges_from_the_vacuum_eV": {"r²SCAN+rVV10": {"highest_filled": -5.34, "lowest_empty": -3.43}, "HSE06-D3(BJ)": {"highest_filled": -5.57, "lowest_empty": -3.23}}, "dipole_e_Å": -0.12, "other_bonds_since_the_reactants": "Si2–B83 and Si5–H88 formed"}, {"state": "the leaving gas", "is": "a molecule of BH₃", "stiff_vibrations_per_cm": [2562, 2692, 2692], "bonded_neighbours_Å": {"B84": "H90 1.19, H85 1.19, H89 1.19", "H85": "B84 1.19"}, "loewdin_charges_e": {"B84": 0.02, "H85": 0.06, "mean of all atoms": 0.05}, "homo_lumo_gap_eV": {"r²SCAN+rVV10": 6.27, "HSE06-D3(BJ)": 7.17}}]}, "structures": {"about": "Positions in Å of the reacting groups and the atoms that hold them, with the vacuum along +z. The slab is periodic in its plane, so two bonded atoms may be printed a cell apart. The minima and saddles are r²SCAN+rVV10's.", "the path's start": "Si2 3.78 1.14 15.19; Si3 7.67 1.35 14.82; Si5 5.60 2.42 14.55; Si17 5.74 4.11 12.95; B83 5.39 3.43 17.13; B84 6.56 2.96 18.32; H85 6.13 4.15 17.94; H86 5.75 2.25 17.55; H87 4.24 3.63 17.31; H88 5.86 3.66 16.01; H89 6.20 2.79 19.44; H90 7.68 2.81 17.97", "the saddle": "Si2 3.77 1.25 15.10; Si3 7.68 1.31 14.80; Si5 5.65 2.49 14.57; Si17 5.76 4.15 12.94; B83 4.99 2.58 16.78; B84 6.12 2.20 18.20; H85 5.79 3.37 18.00; H86 5.50 1.49 17.25; H87 3.93 3.04 17.03; H88 5.70 3.36 16.02; H89 5.59 1.77 19.17; H90 7.27 2.01 17.96", "the surface after the step": "Si2 3.76 1.33 14.93; Si3 7.70 1.30 14.80; Si5 5.72 2.53 14.66; Si17 5.76 4.16 12.99; B83 4.78 1.91 16.61; H86 5.58 1.22 17.15; H87 4.04 2.60 17.25; H88 5.61 3.01 16.20"}, "run_times": ["relaxations with the learned potential PET-MAD and D3(BJ) (82 atoms): 29 s on 8 vCPUs (AMD EPYC).", "search for the step's paths with the learned potential PET-MAD and D3(BJ) (90 atoms): 1,710 s on 16 vCPUs (AMD EPYC).", "r²SCAN+rVV10 relaxation in our DFT code, with the learned potential PET-MAD choosing the steps, 10 runs (82 to 90 atoms): 33 to 84 s each on 16 vCPUs (AMD EPYC, Intel Xeon).", "r²SCAN+rVV10 single point in our DFT code, with a search for lower electronic states, 14 runs (82 to 90 atoms): 45 to 81 s each on 16 vCPUs (AMD EPYC).", "r²SCAN+rVV10 relaxation of a molecule in our DFT code, with the learned potential PET-MAD choosing the steps, 2 runs (4 to 8 atoms): 14 to 18 s each on 8 vCPUs (AMD EPYC).", "r²SCAN+rVV10 single point of a molecule in our DFT code, with a search for lower electronic states, 2 runs (4 to 8 atoms): 19 to 26 s each on 8 vCPUs (AMD EPYC).", "r²SCAN+rVV10 search for saddles and their ends in our DFT code, with the learned potential PET-MAD choosing the steps (90 atoms): 644 s on 16 vCPUs (AMD EPYC).", "search for the lowest product with the learned potential PET-MAD and D3(BJ) (90 atoms): 135 s on 16 vCPUs (Intel Xeon).", "rev-vdW-DF2 single point in our DFT code, with a search for lower electronic states, 2 runs (82 to 86 atoms): 43 to 111 s each on 16 vCPUs (AMD EPYC, Intel Xeon).", "RPBE single point in our DFT code, with a search for lower electronic states, 2 runs (82 to 86 atoms): 32 to 90 s each on 16 vCPUs (AMD EPYC, Intel Xeon).", "HSE06-D3(BJ) single point in our DFT code, with a search for lower electronic states (86 atoms): 217 s on 16 vCPUs (AMD EPYC).", "ωB97M-V single point in our DFT code, with a search for lower electronic states (86 atoms): 1,411 s on 16 vCPUs (Intel Xeon).", "rev-vdW-DF2 single point of a molecule in our DFT code, with a search for lower electronic states, 2 runs (4 to 8 atoms): 9 to 10 s each on 8 vCPUs (AMD EPYC).", "RPBE single point of a molecule in our DFT code, with a search for lower electronic states, 2 runs (4 to 8 atoms): 6 to 7 s each on 8 vCPUs (AMD EPYC).", "HSE06-D3(BJ) single point of a molecule in our DFT code, with a search for lower electronic states, 2 runs (4 to 8 atoms): 12 to 13 s each on 8 vCPUs (AMD EPYC).", "HSE06-D3(BJ) single point in our DFT code, with a search for lower electronic states (82 atoms): 18 s on one H200.", "rev-vdW-DF2 single points on 4 structures in our DFT code, with a search for lower electronic states (90 atoms): 140 s on 16 vCPUs (AMD EPYC).", "RPBE single points on 4 structures in our DFT code, with a search for lower electronic states (90 atoms): 107 s on 16 vCPUs (AMD EPYC).", "HSE06-D3(BJ) single points on 4 structures in our DFT code, with a search for lower electronic states (90 atoms): 69 s on one H200.", "r²SCAN+rVV10 force constants by finite differences in our DFT code, 5 runs (82 to 90 atoms): 142 to 582 s each on 16 vCPUs (AMD EPYC).", "r²SCAN+rVV10 force constants by finite differences in our DFT code, 2 runs (4 to 8 atoms): 40 to 83 s each on 8 vCPUs (AMD EPYC).", "single points of a molecule or a capped cluster in HSE06-D3(BJ), ωB97M-V, r²SCAN+rVV10, in a triple-zeta basis, in our DFT code, 7 runs (4 to 26 atoms): 3 to 23 s each on 8 vCPUs (AMD EPYC).", "CCSD(T) of a molecule or a capped cluster in a triple-zeta basis, with MP2 in a quadruple-zeta one, in our DFT code, 5 runs (18 to 26 atoms): 45 to 231 s each on 16 vCPUs (AMD EPYC).", "CCSD(T) of a molecule or a capped cluster in a triple-zeta basis, with MP2 in a quadruple-zeta one, in our DFT code, 2 runs (4 to 8 atoms): 5 s each on 8 vCPUs (AMD EPYC)."]}